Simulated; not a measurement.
{"subject": "4H-SiC with Sn on 6.25% of the C sites (3.0×10²¹ cm⁻³)", "series": ["Dopants on 6.25% of the C sites of 4H-SiC (3.0×10²¹ cm⁻³)", "Sn on C in 4H-SiC"], "host": {"name": "4H-SiC", "space_group": "P6_3mc", "conventional_vectors_ang": {"a": [1.539, -2.665, 0.0], "b": [-3.078, 0.0, 0.0], "c": [0.0, 0.0, -10.077]}, "about": "Its lattice was relaxed beforehand in our DFT code, with r²SCAN.", "conduction_edge_at": "M", "valence_edge_at": "Γ"}, "cell": {"about": "One neutral dopant in a periodic cell with the undoped lattice, so the dopants form an ordered array, all of them substitutional, with no pairs, clusters or compensating defects. It doesn't show whether so much can be dissolved, or how much of it would be active in a real sample. In particular, one neutral dopant can't form a negative DX centre by taking another's electron.", "formula": "Si16C15Sn", "nearest_dopants_apart_ang": 6.2, "vectors_ang": [[6.156, 0.0, 0.0], [-3.078, 5.331, 0.0], [0.0, 0.0, 10.077]]}, "structure": {"method": "r²SCAN in VASP 6.6.1 (our patched build), on a k-mesh of 4×4×4, shifted off Γ, with our own optimiser. PBEsol first relaxed 12 starts with no symmetry in a cell of 72 atoms: the dopant on each of the 2 distinct sites, and on the best one or two, with its neighbours moved out or in, with a bond broken in either of two ways, and shaken. r²SCAN then relaxed the lowest few there, each with the symmetry that it nearly had, and the best once more with no symmetry and a bond stretched. The lowest, and up to three others that might be lower at this concentration, were then relaxed in this cell. A form with less symmetry is taken only if it's lower by about 0.03 eV. In r²SCAN, a dopant whose valence differs from the replaced atom's began with a moment, and unless one is given lost it, or was lower without it. A hybrid's own relaxation, which wasn't run, might trap a carrier that this leaves free. On a k-mesh of 6×6×6, shifted off Γ, the best form's forces were large, so it was relaxed again there. The other forms' energies are from before that, on the first mesh.", "site": "C 2b, beside 4 Si (hexagonal)", "point_group": "3m", "keeps_the_site's_symmetry": true, "dopant's_move_ang": 0.03, "bonds_ang": ["Si 2.296", "Si 2.360", "Si 2.360", "Si 2.360"], "the_replaced_atom's_bonds_ang": ["Si 1.883", "Si 1.883", "Si 1.883", "Si 1.895"], "atoms_near_the_dopant_ang": ["Sn 0.000 0.000 0.000", "Si 0.000 0.000 -2.296", "Si 1.911 1.103 0.838", "Si -1.911 1.103 0.838", "Si 0.000 -2.206 0.838"], "other_forms": [{"energy_over_it_eV": 0.16, "site": "C 2a, beside 4 Si (quasi-cubic)", "point_group": "3m", "keeps_the_site's_symmetry": true, "dopant's_move_ang": 0.01, "bonds_ang": ["Si 2.289", "Si 2.347", "Si 2.347", "Si 2.347"]}], "notes": ["The dopant's neighbours lie only 2.33 Å from the next dopant's, so this structure and its levels may be peculiar to this array.", "Another site or form lies close, and the other methods might prefer it."]}, "lattice_strain": {"method": "r²SCAN in VASP 6.6.1 (our patched build): the doped cell's stress, less the undoped cell's and corrected for the plane waves' cutoff and the forces left on its atoms, over the host's stiffness. This is the strain that would free the cell, to first order, averaged over the dopant's orientations. It includes the free carriers' own effect. The bands below are at the undoped lattice, and the gap's further change is the undoped host's under this strain, in r²SCAN.", "known_error": "Against measured lattices, for 17 dopants in Si, Ge, diamond, GaAs, GaSb and two oxides, the median error in the strain over the dopants' density was 0.25 Å³, or 9%, with every sign right, which passed our check. In those oxides, Nb's in SrTiO₃ was 1% too large, and Sn's in In₂O₃ 37% too small. It has no layered host.", "mean_linear_strain_percent": 2.273, "by_axis_percent": {"across c": 1.73, "along c": 3.357}, "linear_strain_over_the_dopants'_density_ang3": 7.52, "gap's_further_change_eV": -0.133}, "bands": {"method": "Each method is a self-consistent run in VASP 6.6.1 (our patched build) on the structure above, with a Gaussian smearing of 0.08 eV and no spin–orbit coupling. Our own script unfolds its orbitals by projecting them on the host's Bloch states. A doped cell's band edge is where most of the weight of the host's edge state has gone, so the dopant's own states may lie in the gap beyond it. Where the dopant splits degenerate states, an edge or valley is the mean of those that fold onto one k-point of the cell. Changes are from the same cell with no dopant, and an edge's own shift is against the mean potential at the cores of the host's atoms beyond the dopant's neighbours. A share on an atom is that of the weight within all the atoms' spheres. Carriers count as free where over half of their orbital (or 35%, if that gives a whole number of them) lies on the host's few states nearest the edge, or nearly all on its nearest dozen, and the edge itself holds some. Two filled orbitals that share one such state evenly count as one. The plane waves reach 430 eV, with the PAW files C_GW, Si_GW and Sn_d. Levels are from the doped cell's valence edge, and their ranges are over the k-points that were run. The dopant's own are the states with over a quarter of their weight on it, within the energies that were looked at. For these levels, an edge that isn't well defined is taken as the undoped cell's, aligned by the potential at the cores, or, in a cell with no free carriers or partly filled band, as its lowest empty level, if that is higher.", "known_error": "For 11 isovalent dopants in tetrahedral hosts and In₂O₃, HSE06's change of gap, with the lattice free, always had the measured sign, and a median error of 0.02 eV, or 18% (15 to 34% in the meta-GGAs). It missed our check on the differences between one host's dopants. In our tests on F in ZnO and Al in Si, a cutoff of 620 eV with finer grids moved the meta-GGAs' change of gap, Fermi level and mass by at most 1%. For Al in 54 atoms of Si, a finer k-mesh moved HSE06's by 3%, 1% and under 1%. The array's shape matters. For 147 dopants in two shapes of cell, scaled to one concentration, r²SCAN's change of gap differed by a median of 0.012 eV (28% of it), and for one in ten by over 0.04 eV, or more than its own size.", "HSE06, a screened hybrid": {"k_mesh": "3×3×3, through Γ", "spin": "It was run without spin.", "outcome": "It adds no carriers of its own, but the cell has no gap, and so is a semimetal.", "undoped_gap_eV": 3.137, "conduction_edge": {"note": "It isn't well defined, since the dopant spreads its weight over levels that lie well apart.", "split_between": [{"shift_eV": -3.24, "weight_percent": 9}, {"shift_eV": -0.169, "weight_percent": 42}, {"shift_eV": 0.465, "weight_percent": 32}]}, "valence_edge": {"shift_eV": -0.342, "weight_kept_percent": 70, "on_the_dopant_percent": 0.5, "split_between": [{"shift_eV": -0.342, "weight_percent": 70}, {"shift_eV": 2.978, "weight_percent": 8}, {"shift_eV": 3.602, "weight_percent": 7}]}, "gap_between_the_cell's_filled_and_empty_bands_at_the_k_points_run_eV": -0.84, "conduction_band_at_the_level_that_one_electron_for_each_dopant_would_reach": {"slope_over_the_undoped_band's": 0.94, "at_each_pair_of_k_points": [0.85, 0.97, 0.99, 0.93], "with_only_the_seven_nearest_put_down_to_the_array": 0.94, "with_the_array's_own_slowing": 0.97, "weight_kept_percent": 75, "on_the_dopant_percent": 5.3, "mostly_in_its_shell": "d", "on_the_replaced_atom_when_undoped_percent": 1.5}, "impurity_bands_in_the_gap": [{"range_at_its_few_k_points_eV": [-0.27, 0.44], "on_the_dopant_percent": 19, "on_its_neighbours_percent": 24, "can_hold_electrons": 2}, {"range_at_its_few_k_points_eV": [0.73, 1.65], "on_the_dopant_percent": 36, "on_its_neighbours_percent": 21, "can_hold_electrons": 2}, {"range_at_its_few_k_points_eV": [1.49, 3.47], "on_the_dopant_percent": 30, "on_its_neighbours_percent": 25, "can_hold_electrons": 2}, {"range_at_its_few_k_points_eV": [2.63, 3.47], "on_the_dopant_percent": 36, "on_its_neighbours_percent": 24, "can_hold_electrons": 2}], "dopant's_own_levels": [{"shell": "p", "range_at_its_few_k_points_eV": [1.07, 1.22], "on_the_dopant_percent": 38}, {"shell": "p", "range_at_its_few_k_points_eV": [2.96, 3.01], "on_the_dopant_percent": 41}], "energies_looked_at_eV": [-1.1, 7.0], "notes": ["The cell's own gap is negative, as its filled and empty bands overlap.", "Its k-mesh is too coarse to give a wide band's mean level or filling, and may part one such band into several entries."]}, "r²SCAN, a meta-GGA": {"k_mesh": "6×6×6, shifted off Γ", "spin": "It was run without spin.", "outcome": "It adds no carriers of its own, but the cell has no gap, and so is a semimetal.", "undoped_gap_eV": 2.605, "conduction_edge": {"note": "It isn't well defined, since the dopant spreads its weight over levels that lie well apart.", "split_between": [{"shift_eV": -2.753, "weight_percent": 9}, {"shift_eV": -0.182, "weight_percent": 15}, {"shift_eV": -0.095, "weight_percent": 29}, {"shift_eV": 0.498, "weight_percent": 29}]}, "valence_edge": {"shift_eV": -0.339, "weight_kept_percent": 69, "on_the_dopant_percent": 0.5, "split_between": [{"shift_eV": -0.339, "weight_percent": 69}, {"shift_eV": 2.51, "weight_percent": 7}, {"shift_eV": 3.103, "weight_percent": 8}]}, "gap_between_the_cell's_filled_and_empty_bands_at_the_k_points_run_eV": -0.687, "conduction_band_at_the_level_that_one_electron_for_each_dopant_would_reach": {"slope_over_the_undoped_band's": 0.94, "at_each_pair_of_k_points": [0.85, 0.96, 0.99, 0.93], "with_only_the_seven_nearest_put_down_to_the_array": 0.93, "with_the_array's_own_slowing": 0.97, "weight_kept_percent": 75, "on_the_dopant_percent": 5.2, "mostly_in_its_shell": "p", "on_the_replaced_atom_when_undoped_percent": 1.5}, "impurity_bands_in_the_gap": [{"mean_eV": 1.13, "range_eV": [0.72, 1.55], "filled_percent": 100, "on_the_dopant_percent": 34, "on_its_neighbours_percent": 21, "can_hold_electrons": 2}, {"mean_eV": 1.96, "range_eV": [1.26, 3.03], "filled_percent": 83, "on_the_dopant_percent": 33, "on_its_neighbours_percent": 24, "can_hold_electrons": 2}, {"mean_eV": 2.52, "range_eV": [2.34, 3.04], "filled_percent": 17, "on_the_dopant_percent": 34, "on_its_neighbours_percent": 24, "can_hold_electrons": 2}], "dopant's_own_levels": [{"shell": "p", "lies": "in the gap", "mean_eV": 1.35, "range_eV": [0.72, 2.01], "filled_percent": 100, "on_the_dopant_percent": 36}, {"shell": "p", "lies": "in the gap", "mean_eV": 2.52, "range_eV": [2.34, 3.04], "filled_percent": 14, "on_the_dopant_percent": 36}], "energies_looked_at_eV": [-1.1, 6.4], "notes": ["The cell's own gap is negative, as its filled and empty bands overlap."]}, "TASK, a meta-GGA made for band gaps": {"k_mesh": "6×6×6, shifted off Γ", "spin": "It was run without spin.", "outcome": "It adds no carriers of its own, but the cell has no gap, and so is a semimetal.", "undoped_gap_eV": 2.955, "conduction_edge": {"note": "It isn't well defined, since the dopant spreads its weight over levels that lie well apart.", "split_between": [{"shift_eV": -3.092, "weight_percent": 9}, {"shift_eV": -0.192, "weight_percent": 38}, {"shift_eV": 0.49, "weight_percent": 39}]}, "valence_edge": {"shift_eV": -0.343, "weight_kept_percent": 69, "on_the_dopant_percent": 0.5, "split_between": [{"shift_eV": -0.343, "weight_percent": 69}, {"shift_eV": 2.771, "weight_percent": 10}]}, "gap_between_the_cell's_filled_and_empty_bands_at_the_k_points_run_eV": -0.747, "conduction_band_at_the_level_that_one_electron_for_each_dopant_would_reach": {"slope_over_the_undoped_band's": 0.92, "at_each_pair_of_k_points": [0.81, 0.9, 0.98, 0.94], "with_only_the_seven_nearest_put_down_to_the_array": 0.92, "with_the_array's_own_slowing": 0.94, "weight_kept_percent": 73, "on_the_dopant_percent": 5.4, "mostly_in_its_shell": "d", "on_the_replaced_atom_when_undoped_percent": 1.5}, "impurity_bands_in_the_gap": [{"mean_eV": 1.2, "range_eV": [0.78, 1.66], "filled_percent": 100, "on_the_dopant_percent": 34, "on_its_neighbours_percent": 21, "can_hold_electrons": 2}, {"mean_eV": 2.1, "range_eV": [1.37, 3.24], "filled_percent": 82, "on_the_dopant_percent": 34, "on_its_neighbours_percent": 24, "can_hold_electrons": 2}, {"mean_eV": 2.69, "range_eV": [2.49, 3.24], "filled_percent": 18, "on_the_dopant_percent": 35, "on_its_neighbours_percent": 23, "can_hold_electrons": 2}], "dopant's_own_levels": [{"shell": "p", "lies": "in the gap", "mean_eV": 1.46, "range_eV": [0.78, 2.13], "filled_percent": 100, "on_the_dopant_percent": 36}, {"shell": "p", "lies": "in the gap", "mean_eV": 2.61, "range_eV": [2.49, 2.78], "filled_percent": 16, "on_the_dopant_percent": 37}], "energies_looked_at_eV": [-1.1, 6.8], "notes": ["The cell's own gap is negative, as its filled and empty bands overlap."]}, "LAK, a meta-GGA made for gaps and bonding": {"k_mesh": "6×6×6, shifted off Γ", "spin": "It was run without spin.", "outcome": "It adds no carriers of its own, but the cell has no gap, and so is a semimetal.", "undoped_gap_eV": 3.008, "conduction_edge": {"note": "It isn't well defined, since the dopant spreads its weight over levels that lie well apart.", "split_between": [{"shift_eV": -3.092, "weight_percent": 9}, {"shift_eV": -0.268, "weight_percent": 35}, {"shift_eV": 0.42, "weight_percent": 43}]}, "valence_edge": {"shift_eV": -0.336, "weight_kept_percent": 69, "on_the_dopant_percent": 0.5, "split_between": [{"shift_eV": -0.336, "weight_percent": 69}, {"shift_eV": 2.751, "weight_percent": 10}]}, "gap_between_the_cell's_filled_and_empty_bands_at_the_k_points_run_eV": -0.709, "conduction_band_at_the_level_that_one_electron_for_each_dopant_would_reach": {"slope_over_the_undoped_band's": 0.94, "at_each_pair_of_k_points": [0.85, 0.91, 1.0, 0.94], "with_only_the_seven_nearest_put_down_to_the_array": 0.93, "with_the_array's_own_slowing": 0.96, "weight_kept_percent": 75, "on_the_dopant_percent": 5.4, "mostly_in_its_shell": "d", "on_the_replaced_atom_when_undoped_percent": 1.4}, "impurity_bands_in_the_gap": [{"mean_eV": 0.07, "range_eV": [-0.43, 0.5], "filled_percent": 100, "on_the_dopant_percent": 19, "on_its_neighbours_percent": 23, "can_hold_electrons": 2}, {"mean_eV": 1.22, "range_eV": [0.81, 1.64], "filled_percent": 100, "on_the_dopant_percent": 34, "on_its_neighbours_percent": 21, "can_hold_electrons": 2}, {"mean_eV": 2.11, "range_eV": [1.43, 3.2], "filled_percent": 82, "on_the_dopant_percent": 34, "on_its_neighbours_percent": 24, "can_hold_electrons": 2}, {"mean_eV": 2.67, "range_eV": [2.49, 3.2], "filled_percent": 18, "on_the_dopant_percent": 35, "on_its_neighbours_percent": 24, "can_hold_electrons": 2}], "dopant's_own_levels": [{"shell": "p", "lies": "in the gap", "mean_eV": 1.5, "range_eV": [0.81, 2.15], "filled_percent": 100, "on_the_dopant_percent": 36}, {"shell": "p", "lies": "in the gap", "mean_eV": 2.59, "range_eV": [2.49, 2.76], "filled_percent": 17, "on_the_dopant_percent": 37}], "energies_looked_at_eV": [-1.1, 6.8], "notes": ["The cell's own gap is negative, as its filled and empty bands overlap."]}, "agreement": "The methods agree on the number of free carriers."}, "run_times": ["PBEsol relaxation of a doped cell in VASP, 12 runs (72 atoms): 188 to 461 s each on 8 vCPUs (AMD EPYC, Intel Xeon).", "r²SCAN relaxation of a doped cell in VASP, 3 runs (32 to 72 atoms): 614 to 667 s each on 16 vCPUs (AMD EPYC, Intel Xeon).", "r²SCAN relaxation of a doped cell in VASP (72 atoms): 1,293 s on 32 vCPUs (AMD EPYC).", "r²SCAN relaxation of a doped cell in VASP, 2 runs (32 atoms): 544 to 554 s each on 8 vCPUs (Intel Xeon).", "r²SCAN stress of the doped cell in VASP, 2 runs (32 atoms): 510 to 632 s each on 8 vCPUs (Intel Xeon).", "r²SCAN stress of the undoped cell in VASP (32 atoms): 356 s on 8 vCPUs (AMD EPYC).", "r²SCAN bands of the doped cell in VASP (32 atoms): 453 s on 16 vCPUs (Intel Xeon).", "r²SCAN bands of the undoped cell in VASP (32 atoms): 197 s on 16 vCPUs (AMD EPYC).", "TASK bands of the doped cell in VASP (32 atoms): 298 s on 16 vCPUs (AMD EPYC).", "TASK bands of the undoped cell in VASP (32 atoms): 255 s on 16 vCPUs (AMD EPYC).", "LAK bands of the doped cell in VASP (32 atoms): 465 s on 16 vCPUs (AMD EPYC).", "LAK bands of the undoped cell in VASP (32 atoms): 255 s on 16 vCPUs (AMD EPYC).", "HSE06 bands of the doped cell in VASP (32 atoms): 958 s on 32 vCPUs (AMD EPYC).", "HSE06 bands of the undoped cell in VASP (32 atoms): 1,070 s on 32 vCPUs (Intel Xeon)."]}